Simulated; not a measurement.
{"formula": "Lu2SiO5", "space_group": "P2_1/c", "property": "orbital make-up of the electronic states", "method": {"name": "r²SCAN, with Löwdin's projections of the states", "program": "our DFT code", "known_error": "In our tests on 61 crystals, our DFT code and VASP agreed within 0.05 eV on a centre and 1 point on a share nine times in ten, but another choice of orbitals often changes a share by 10 to 60% of itself, and typically moves a centre by 0.1 eV, or by 0.3 for an early metal's d and 0.7 for a metal's p."}, "notes": ["Our DFT code projects the states on free atoms' orbitals, made orthogonal by Löwdin's method, and our own script averages over energy, so counts and shares are approximate.", "A shell's centre is the mean energy of the middle 80% of its filled states, over all its element's atoms, and its marks are the means around their 10% and 90% points. Its count includes its share of the bonds, so a formally empty shell has one too.", "What a shell has below the lowest energy that is counted, as in the 2s bands of N, O and F, is left out, so its count can be short.", "Energies are from the valence-band top, and states are counted down to −12 eV. A shell may have gaps between its marks, so its centre is a mean and needn't be a level. Weight in a distant band can pull a mark far out, and the centre too.", "The shares of the highest filled and the lowest empty state are means over any states that are degenerate with them. Those within 0.3 eV can differ, since a flatter band nearby can outweigh that state.", "The d shell of Lu is wide enough to take in part of the neighbours' states, so its weight in the filled states can be too high.", "r²SCAN puts Lu's filled 4f levels too high, so their centre is too shallow, and their share of the highest filled states can be too high.", "These states are calculated without spin–orbit coupling, which would split Lu 4f.", "The remaining notes are on the crystal's structure and ground state.", "A real form can lie above another if it is made at high pressure or temperature. DFT can also misrank two forms, as r²SCAN puts rutile above anatase, and hcp Co above bcc.", "The gap in r²SCAN is typically 20 to 30% too narrow, by our tests."], "caution": "Some of these results are doubtful; see the notes after them.", "values": {"filled_shells": {"Lu 5d": {"electrons_per_atom": 1.2, "centre_eV": -2.88, "lower_mark_eV": -4.9, "upper_mark_eV": -1.0}, "Lu 4f": {"electrons_per_atom": 14.0, "centre_eV": -1.65, "lower_mark_eV": -2.2, "upper_mark_eV": -1.1}, "Si 3p": {"electrons_per_atom": 0.9, "centre_eV": -4.05, "lower_mark_eV": -4.8, "upper_mark_eV": -1.9}, "O 2p": {"electrons_per_atom": 5.0, "centre_eV": -2.37, "lower_mark_eV": -4.8, "upper_mark_eV": -0.5}}, "shares_within_0.3_eV_of_the_valence_band_top_percent": {"O 2p": 84, "Lu 4f": 12, "Lu 5d": 2, "the rest": 2}, "shares_within_0.3_eV_of_the_conduction_band_bottom_percent": {"Lu 5d": 21, "O 2p": 4, "Si 3p": 2, "the rest": 73}, "shares_of_the_highest_filled_state_percent": {"O 2p": 91, "Lu 4f": 6, "Lu 5d": 1, "the rest": 2}, "shares_of_the_lowest_empty_state_percent": {"Lu 5d": 16, "O 2p": 2, "Si 3p": 2, "the rest": 80}}, "structure": {"cell": {"a": 9.045, "b": 6.634, "c": 6.611, "beta": 101.49}, "sites": [["Lu", "4e", 0.033, 0.1185, 0.2296], ["Lu", "4e", 0.3555, 0.1411, 0.0073], ["Si", "4e", 0.2978, 0.5967, -0.0004], ["O", "4e", 0.108, 0.1217, 0.9248], ["O", "4e", 0.1151, 0.6456, 0.9763], ["O", "4e", 0.2885, 0.0598, 0.3018], ["O", "4e", 0.3561, 0.0633, 0.6835], ["O", "4e", 0.3994, 0.7039, 0.5028]], "relaxed_in": "r²SCAN", "starting_structure": "a measured one from the Crystallography Open Database"}, "ground_state": {"method": "r²SCAN", "program": "our DFT code", "energy_above_hull_meV_per_atom": 18, "magnetic_order": "none"}, "notes_on_the_results": {"notes": ["The rest of the states lies in shells that aren't named, such as most elements' outer s, or in no orbital, as between the atoms. At the conduction-band bottom it is so large that the named shells are a poor description. Most metals' empty p shells aren't projected on, so their neighbours' counts and shares take in part of that weight.", "The remaining notes are on the crystal's structure and ground state.", "The crystal lies 18 meV per atom above another structure of this formula, a measured one (COD 2300211) in space group C2/c."]}, "run_times": {"this_property": ["Our DFT code, r²SCAN single point with density of states (32 atoms, 48 k-points, 567-point k-mesh for the density of states): 76 s on 16 vCPUs (AMD EPYC)."]}}